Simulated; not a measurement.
{"formula": "Co2Sn3", "space_group": "R-3c", "property": "magnetic ground state among collinear orders", "method": {"name": "r²SCAN", "program": "dft", "known_error": "On metals of V to Ni other than oxides and halides in our tests, it told rightly whether a magnet has a net moment or is an antiferromagnet in 82 of 96, made strong magnets' net moments 14% too large on average, and gave moments to 13 of 22 that have no magnetic order. Its competing phases and elements may have used any of our builds. Put on one zero, their energies agreed within 0.13 meV per atom in nine of ten, but about one magnetic run in fifty ended in another state."}, "notes": ["The moments are spins alone, and a site's is that within a sphere whose radius is about 0.4 of its atom's shortest bond.", "The values with spin–orbit coupling rest on a further run, with no atom moved and the spins started along c. All the others leave it out.", "The polarisation is averaged over about 0.1 eV.", "Moments that are too large can reverse the polarisation's sign, as they do in iron.", "r²SCAN puts the magnetic metals Cr, Fe and Co too low in energy beside many of their compounds, so one that has been made can seem unstable, most of all where that element is among its competing phases. r²SCAN puts grey tin, the reference for Sn, about 0.1 eV per atom too far below white tin, the metal (against the real difference in Mehl et al., arXiv:2010.07168). So a metal's formation energy can be about 0.1 eV too high for each Sn atom, as our fit to measured intermetallics also finds, with a wide scatter. That changes its energy above the hull only where elemental Sn is a competing phase.", "In our tests r²SCAN made most magnetic metals' net moments too large, a few by over half. A weak moment can be several times too large, and even a large one may not be real."], "caution": "Some of these results are doubtful; see the notes after them.", "structure": {"cell": {"a": 6.174, "c": 17.615}, "sites": [["Co", "12c", 0, 0, 0.1709], ["Sn", "18e", 0.3523, 0, 0.25]], "relaxed_in": "r²SCAN", "starting_structure": "a calculated one from the Open Quantum Materials Database"}, "values": {"magnetic_order": "ferromagnetic", "kind_of_order_is_decided_in_this_method": true, "net_moment_μB_per_formula_unit": 1.65, "magnetisation_T": 0.2, "site_moments_μB": {"Co": 0.93}, "spin_polarisation_at_fermi_level_percent": 10, "with_spin_orbit": {"sizes_of_spin_moments_μB": {"Co": 0.86}, "net_spin_moment_μB_per_formula_unit": 1.49}, "without_it_on_the_same_k_points": {"sizes_of_spin_moments_μB": {"Co": 0.86}, "net_spin_moment_μB_per_formula_unit": 1.51}, "list_of_orders": [{"order": "parallel spins", "energy_meV_per_magnetic_atom": 0}, {"order": "spins opposed in all of the Co–Co pairs at 2.79 Å and half at 3.57 Å", "energy_meV_per_magnetic_atom": 26}, {"order": "spins opposed in half of the Co–Co pairs at 2.79 Å and none at 3.57 Å", "energy_meV_per_magnetic_atom": 31}, {"order": "spins opposed in all of the Co–Co pairs at 2.79 Å and 2/3 at 3.57 Å", "energy_meV_per_magnetic_atom": 31}]}, "ground_state": {"method": "r²SCAN", "program": "dft", "energy_above_hull_meV_per_atom": 152}, "notes_on_the_results": {"notes": ["By their coarse meshes of k-points, the list's energies can be several meV off.", "Another structure of this formula, one from Alexandria in space group C2/c, lies 13 meV per atom below the crystal.", "This is the lowest state found from 12 collinear starts. The list's distances and energies, per Co, are from rougher runs with fewer k-points, on the structure relaxed from parallel spins. With the two compared states relaxed and with the full k-points, the best other state (spins opposed in all of the pairs at 2.79 Å and 2/3 at 3.57 Å) lies 16.5 meV per Co higher. The list leaves out further states, from +38 up.", "The best other state, which lay at +31 meV per Co in the rougher runs, has relaxed into a structure that differs from the ground state's by a strain of up to 4.0% and shifts of up to 0.13 Å. A start with parallel spins that is relaxed from there reaches no clearly lower form.", "It isn't a half-metal: the minority spin has a gap of 0.12 eV, but the Fermi level lies 0.24 eV above it."]}}